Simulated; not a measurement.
{"material": "Cu(111) on AlF₃(10−10) (rhombohedral trifluoride structure)", "family": "metal films on oxides and halides", "design": {"metal": "Cu(111)", "substrate": "AlF3(10-10)"}, "interface": "Cu(111) on AlF₃(10−10) (rhombohedral trifluoride structure)", "metal_structure": "fcc", "model": "A clean film on a clean face, at 0 K. It is strained to a common cell with at least six of its atoms to a layer, and never to a smaller one or a multiple of that, even where the two lattices match, so it usually meets the face at many different sites. The work of adhesion is the work to part them, or twice the metal's surface energy if that is less. The contact angle follows from it by the Young–Dupré equation.", "method": "r²SCAN+rVV10 with PAW at 450 eV, in the DFT code. The learned potential PET-MAD searched for the face's reconstruction and the film's placing, and DFT relaxed the lowest that it found, with the ceramic's lower half held and the film's outer layers rigid. There is no dipole correction. Each material's crystal and surface energy, and an insulator's band edges, were calculated once beforehand, and aren't among this design's timed runs.", "check_against_measurements": {"summary": "The work of adhesion was compared with published wetting, mostly read at second hand (Harding 1970, Ogino 1973, Li 1992, Gladkikh 2015, and others). Nearly all is of liquid drops, whose works were divided by 0.78, the median ratio of the liquids' measured tensions to the calculated surface energies. On 46 pairs, changes were 0.73 J/m² off, against 0.84 for predicting none, but changes of substrate alone were no better than predicting none, and Fe, Co and Ni on silica came out about 1 J/m² too low. So the least change is supported only for a change of metal. A single contact angle, fitted to all pairs, does better, at 0.60. Pairs that reacted in the laboratory were left out, though some are allowed here, such as Ti on MgO. The angle was not scored, and the height and the barrier are unchecked. Three pairs that were found later, on Y₂O₃ and BaTiO₃, were missed by 0.4 to 0.6 J/m², and leave those figures nearly as they are. Only 16 of the listed crystals were compared, so the rest are unchecked, as are films of Sb, Bi and compounds.", "properties": {"work of adhesion": {"bar": "missed, with an error in a change of 0.73 J/m² where at most 0.45 was allowed, and 73% of signs right where 80% were needed", "least_change_taken_as_resolved": "0.8 J/m²"}}, "failed": {"a work of adhesion's change between two substrates": "an error in a change of 0.68 J/m², against a bar of 0.45 and 0.60 for predicting no change"}}, "known_limit": "The work to part is the strained film's, while the metal's surface energy is the unstrained one. The contact angle, the cap on the work of adhesion and any interface energy therefore mix the two, and may be biased where the strain changes the film's area by over 5%, as it does in this cell. The size of that bias wasn't calculated.", "work_of_adhesion_J_per_m2": 0.22, "work_to_part_J_per_m2": 0.22, "work_to_part_before_sides_relax_J_per_m2": 0.24, "work_to_part_by_PET_MAD_J_per_m2": 0.11, "given_back_as_sides_relax_J_per_m2": {"film": 0.0, "ceramic": 0.02}, "contact_angle_degrees": 152, "metal_surface_energy_J_per_m2": 1.85, "ceramic_surface_energy_mean_of_both_faces_J_per_m2": 1.28, "first_layer_above_highest_ceramic_atom_angstrom": 2.52, "first_layer_to_nearest_ceramic_atom": {"Cu–F": {"least_angstrom": 2.51, "mean_angstrom": 3.31, "film_atoms": 12, "film_atoms_near_the_least": 2, "near_means_within_angstrom": 0.35}, "Cu–Al": {"least_angstrom": 3.85, "mean_angstrom": 4.39, "film_atoms": 12, "film_atoms_near_the_least": 5, "near_means_within_angstrom": 0.35}}, "in_the_top_angstrom_of_a_cell_of_the_bare_face": "2 F", "area_angstrom2": 60.0, "film_principal_strains": [-0.0453, -0.0465], "angle_as_laid_between_film_shortest_in_plane_bond_and_face_shortest_repeat_degrees": 0.0, "k_mesh": [5, 2, 1], "electron_barrier_with_HSE06_edges_eV": 2.82, "ceramic_HSE06_gap_on_its_mesh_eV": 10.71, "barrier_range_over_the_middle_atoms_eV": 0.57, "barrier_definition": "The bulk's HSE06 conduction edge, lined up on the electrostatic potential at the slab's middle atoms, less the slab's r²SCAN+rVV10 Fermi level. The range is the span of those atoms' line-ups. That span is between single sites of a thin, relaxed slab, and isn't the mean's error. In 173 test designs the innermost atoms alone moved the mean by at most about 0.25 eV.", "bulk_HSE06_and_r2SCAN_edges_seconds_on_16_CPUs": 45, "crystals": ["AlF₃ is indexed in R-3c, with a = 4.802 Å, c = 12.491 Å, as DFT relaxed it. It started from the Crystallography Open Database's entry 1000467, which PET-MAD relaxed first."], "structure_relaxed_by_PET_MAD": {"cell_angstrom": [[-1.723, 4.482, 0.0], [-11.66, -4.482, 0.0], [0.0, 0.0, 28.982]], "elements": ["F", "F", "F", "Al", "Al", "F", "F", "F", "F", "F", "F", "Al", "Al", "F", "F", "F", "F", "F", "F", "Al", "Al", "F", "F", "F", "F", "F", "F", "Al", "Al", "F", "F", "F", "F", "F", "F", "Al", "Al", "F", "F", "F", "F", "F", "F", "Al", "Al", "F", "F", "F", "Cu", "Cu", "Cu", "Cu", "Cu", "Cu", "Cu", "Cu", "Cu", "Cu", "Cu", "Cu", "Cu", "Cu", "Cu", "Cu", "Cu", "Cu", "Cu", "Cu", "Cu", "Cu", "Cu", "Cu", "Cu", "Cu", "Cu", "Cu", "Cu", "Cu", "Cu", "Cu", "Cu", "Cu", "Cu", "Cu", "Cu", "Cu", "Cu", "Cu", "Cu", "Cu", "Cu", "Cu", "Cu", "Cu", "Cu", "Cu"], "positions_angstrom": [[-9.545, -3.097, 5.5], [-5.054, 2.615, 5.503], [-7.877, 0.176, 6.797], [-4.026, -1.445, 6.904], [-11.508, 0.614, 6.903], [-1.625, 1.316, 6.797], [-11.884, -1.04, 6.922], [-5.413, -0.468, 6.921], [-6.192, 1.727, 7.905], [-10.993, -3.19, 7.902], [-3.051, -0.632, 8.058], [-0.953, 2.166, 8.077], [-6.809, -0.006, 8.078], [-10.241, 0.665, 8.059], [-7.124, -1.751, 8.369], [-2.355, 3.25, 8.37], [-1.512, 0.986, 9.309], [-8.015, 0.495, 9.309], [-11.724, -1.414, 9.477], [-7.773, -2.988, 9.477], [-1.943, -0.747, 9.477], [-5.545, -0.08, 9.477], [-4.12, 2.014, 9.749], [-9.263, -2.014, 9.749], [-10.149, 0.207, 10.605], [-3.29, -0.229, 10.604], [-7.017, -2.15, 10.953], [-4.806, 0.742, 10.824], [-10.624, -1.528, 10.824], [-2.542, 3.616, 10.951], [-11.03, -3.261, 11.044], [-6.268, 1.755, 11.044], [-5.426, -0.473, 12.0], [-11.896, -1.041, 12.0], [-4.063, 1.609, 12.249], [-11.57, -4.432, 12.291], [-7.452, 2.263, 12.293], [-9.49, -1.675, 12.248], [-8.051, 0.515, 12.468], [-1.527, 0.946, 12.454], [-2.384, 3.261, 13.504], [-7.139, -1.786, 13.507], [-10.912, -3.599, 13.604], [-8.539, -0.833, 13.379], [-2.787, 1.616, 13.374], [-6.401, 2.096, 13.605], [-3.106, 0.733, 14.721], [-9.372, -0.408, 14.728], [-4.039, 2.704, 17.224], [-4.902, 4.943, 17.129], [-6.416, 3.07, 17.192], [-7.923, 1.209, 17.207], [-7.282, 5.314, 17.213], [-8.781, 3.443, 17.21], [-10.298, 1.581, 17.223], [-11.816, -0.291, 17.202], [-11.16, 3.818, 17.131], [-12.677, 1.946, 17.205], [-2.522, 4.561, 17.208], [-3.383, 6.812, 17.214], [-2.75, 3.195, 19.326], [-3.619, 5.432, 19.297], [-5.128, 3.574, 19.297], [-6.637, 1.702, 19.319], [-5.984, 5.807, 19.304], [-7.5, 3.942, 19.319], [-9.01, 2.074, 19.325], [-10.522, 0.203, 19.3], [-9.88, 4.314, 19.296], [-11.386, 2.453, 19.301], [-12.897, 0.581, 19.319], [-13.76, 2.82, 19.321], [-1.456, 3.693, 21.426], [-2.317, 5.934, 21.426], [-3.83, 4.067, 21.426], [-5.342, 2.199, 21.426], [-4.691, 6.308, 21.426], [-6.204, 4.44, 21.426], [-7.716, 2.573, 21.426], [-9.229, 0.706, 21.426], [-8.578, 4.814, 21.426], [-10.09, 2.946, 21.426], [-11.603, 1.079, 21.426], [-12.464, 3.32, 21.426], [-4.047, 2.697, 23.482], [-4.908, 4.938, 23.482], [-6.421, 3.071, 23.482], [-7.933, 1.204, 23.482], [-7.282, 5.312, 23.482], [-8.795, 3.444, 23.482], [-10.307, 1.577, 23.482], [-11.82, -0.29, 23.482], [-11.169, 3.818, 23.482], [-12.681, 1.95, 23.482], [-2.534, 4.565, 23.482], [-3.396, 6.806, 23.482]]}, "structure_relaxed_by_DFT": {"cell_angstrom": [[-1.723, 4.482, 0.0], [-11.66, -4.482, 0.0], [0.0, 0.0, 28.982]], "elements": ["F", "F", "F", "Al", "Al", "F", "F", "F", "F", "F", "F", "Al", "Al", "F", "F", "F", "F", "F", "F", "Al", "Al", "F", "F", "F", "F", "F", "F", "Al", "Al", "F", "F", "F", "F", "F", "F", "Al", "Al", "F", "F", "F", "F", "F", "F", "Al", "Al", "F", "F", "F", "Cu", "Cu", "Cu", "Cu", "Cu", "Cu", "Cu", "Cu", "Cu", "Cu", "Cu", "Cu", "Cu", "Cu", "Cu", "Cu", "Cu", "Cu", "Cu", "Cu", "Cu", "Cu", "Cu", "Cu", "Cu", "Cu", "Cu", "Cu", "Cu", "Cu", "Cu", "Cu", "Cu", "Cu", "Cu", "Cu", "Cu", "Cu", "Cu", "Cu", "Cu", "Cu", "Cu", "Cu", "Cu", "Cu", "Cu", "Cu"], "positions_angstrom": [[-9.545, -3.097, 5.5], [-5.054, 2.615, 5.503], [-7.877, 0.176, 6.797], [-4.026, -1.445, 6.904], [-11.508, 0.614, 6.903], [-1.625, 1.316, 6.797], [-11.884, -1.04, 6.922], [-5.413, -0.468, 6.921], [-6.192, 1.727, 7.905], [-10.993, -3.19, 7.902], [-3.051, -0.632, 8.058], [-0.953, 2.166, 8.077], [-6.809, -0.006, 8.078], [-10.241, 0.665, 8.059], [-7.124, -1.751, 8.369], [-2.355, 3.25, 8.37], [-1.512, 0.986, 9.309], [-8.015, 0.495, 9.309], [-11.724, -1.414, 9.477], [-7.773, -2.988, 9.477], [-1.943, -0.747, 9.477], [-5.545, -0.08, 9.477], [-4.12, 2.014, 9.749], [-9.263, -2.014, 9.749], [-10.156, 0.204, 10.578], [-3.296, -0.232, 10.577], [-7.006, -2.166, 10.927], [-4.805, 0.744, 10.844], [-10.622, -1.532, 10.843], [-2.545, 3.634, 10.926], [-11.041, -3.259, 11.04], [-6.273, 1.745, 11.039], [-5.427, -0.485, 11.978], [-11.906, -1.038, 11.979], [-4.031, 1.603, 12.231], [-11.582, -4.436, 12.305], [-7.46, 2.254, 12.305], [-9.471, -1.654, 12.23], [-8.061, 0.512, 12.48], [-1.533, 0.938, 12.478], [-2.378, 3.231, 13.473], [-7.146, -1.762, 13.469], [-10.89, -3.592, 13.577], [-8.562, -0.823, 13.42], [-2.8, 1.586, 13.424], [-6.379, 2.09, 13.575], [-3.191, 0.577, 14.647], [-9.51, -0.359, 14.662], [-4.029, 2.716, 17.208], [-4.892, 4.957, 17.159], [-6.406, 3.084, 17.171], [-7.916, 1.223, 17.182], [-7.272, 5.327, 17.18], [-8.776, 3.459, 17.183], [-10.292, 1.598, 17.205], [-11.809, -0.273, 17.178], [-11.152, 3.834, 17.17], [-12.67, 1.965, 17.174], [-2.517, 4.582, 17.177], [-3.379, 6.828, 17.189], [-2.747, 3.205, 19.313], [-3.612, 5.443, 19.297], [-5.125, 3.578, 19.298], [-6.634, 1.709, 19.305], [-5.983, 5.815, 19.3], [-7.496, 3.95, 19.302], [-9.007, 2.082, 19.311], [-10.521, 0.213, 19.298], [-9.872, 4.323, 19.298], [-11.384, 2.457, 19.303], [-12.895, 0.589, 19.304], [-13.756, 2.829, 19.304], [-1.462, 3.692, 21.412], [-2.324, 5.933, 21.412], [-3.836, 4.066, 21.412], [-5.349, 2.198, 21.412], [-4.698, 6.307, 21.412], [-6.21, 4.439, 21.412], [-7.723, 2.572, 21.412], [-9.235, 0.705, 21.412], [-8.584, 4.813, 21.412], [-10.097, 2.946, 21.412], [-11.609, 1.078, 21.412], [-12.471, 3.319, 21.412], [-4.053, 2.696, 23.468], [-4.915, 4.937, 23.468], [-6.427, 3.07, 23.468], [-7.94, 1.203, 23.468], [-7.289, 5.311, 23.468], [-8.801, 3.444, 23.468], [-10.314, 1.576, 23.468], [-11.826, -0.291, 23.468], [-11.175, 3.817, 23.468], [-12.688, 1.95, 23.468], [-2.541, 4.564, 23.468], [-3.402, 6.805, 23.468]]}, "run_times": ["search of a film's placings with PET-MAD (96 atoms): 61 s on 16 vCPUs (AMD EPYC).", "r²SCAN+rVV10 relaxation of a slab, 5 runs (48 to 96 atoms): 54 to 498 s each on 16 vCPUs (AMD EPYC, Intel Xeon).", "r²SCAN+rVV10 levels of a slab (96 atoms): 71 s on 16 vCPUs (AMD EPYC)."]}